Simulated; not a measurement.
{"formula": "BiB3O6", "space_group": "Pca2_1", "property": "point defect", "of": {"defect": "C on O's site", "site": ["O", "4a", 0.2116, 0.3093, 0.5374]}, "method": {"name": "HSE06 supercell at one k-point, with the atoms held where r²SCAN left them after a search in PBEsol, and corrected for its size", "program": "VASP 6.6.1, with our DFT code for the band gap and the permittivities, and pydefect 0.10.1 for the correction"}, "notes": ["In such a compound of Bi, HSE06's gap may be too wide as well as too narrow, and the levels' depths err with it.", "The remaining notes are on the crystal's structure and ground state.", "With spin–orbit coupling a gap in r²SCAN is usually too narrow, so it needn't be nearer the real one than the gap without."], "caution": "Some of these results are doubtful; see the notes after them.", "values": {"host_band_gap_eV": 5.37, "stable_charges": null, "transition_levels": [{"charges": "+4/+1", "above_valence_band_eV": null, "below_conduction_band_eV": null}, {"charges": "+1/0", "above_valence_band_eV": 2.44, "below_conduction_band_eV": 2.93}, {"charges": "0/-2", "above_valence_band_eV": 3.16, "below_conduction_band_eV": 2.21}]}, "structure": {"cell": {"a": 18.464, "b": 4.461, "c": 4.288}, "sites": [["Bi", "4a", 0.1622, 0.1548, 0], ["B", "4a", 0.0016, 0.8245, 0.0808], ["B", "4a", 0.0723, 0.6717, 0.5529], ["B", "4a", 0.2128, 0.634, 0.5298], ["O", "4a", 0.0181, 0.8722, 0.7263], ["O", "4a", 0.0602, 0.3617, 0.628], ["O", "4a", 0.0679, 0.7365, 0.2231], ["O", "4a", 0.1458, 0.7572, 0.6621], ["O", "4a", 0.2116, 0.3093, 0.5374], ["O", "4a", 0.2244, 0.7466, 0.2114]], "relaxed_in": "r²SCAN", "starting_structure": "a calculated one from the Materials Project"}, "ground_state": {"method": "r²SCAN", "program": "our DFT code", "energy_above_hull_meV_per_atom": 0, "magnetic_order": "none"}, "notes_on_the_results": {"notes": ["Charges from +4 to −2 were calculated, in a supercell of 160 atoms whose images lie 8.9 Å apart. There, at one mean-value k-point, away from Γ, VASP relaxed 24 defect structures with PBEsol, and then, with r²SCAN, the best at each charge that the defect held. A relaxation stops, often at its first step in the second functional, once it is predicted to gain under 4 meV more in the first or 8 meV in the second, and that gain is counted. One that runs out of steps may have up to 50 meV left. The size correction (after Kumagai and Oba) uses a static permittivity of 16 to 27 by axis. Of three sites it is on the one that is lowest at a charge of −2, by 0.08 and 0.51 eV in PBEsol. Its other charges were started only there, and on another site its levels may differ. Of the six sites that O has, only three were calculated.", "VASP then ran HSE06 on eight of the defect's structures and on the perfect cell, with the atoms held. Those are the states that were stable in r²SCAN or might become so, and the hybrid hasn't tested any other charge. The valence-band top is the perfect cell's highest level, moved by r²SCAN's step from its k-point to the true top, and the gap of 5.4 eV is HSE06's by our DFT code. These values leave out spin–orbit coupling, which narrows the ground state's gap by 1.05 eV.", "The study in r²SCAN has these doubts. The closed shell at a charge of +2 came out unstable beside a stable open one, from whose structure it wasn't started. So a lower form or spin of it may have been missed, and its energy and levels aren't settled. That charge may be the lowest in mid-gap, so the energy there isn't settled. The hybrid ran only on its structures, so a level beside a charge of +2 isn't settled here either.", "As the Fermi level rises through the gap, the defect's charge seems to go from +4 to +1, then 0, then −2. (+4/+1) isn't settled, and came out 2.34 eV above the valence-band top and 3.03 eV below the conduction-band bottom. It takes more than one electron at once (negative U), and there the charge +3 lies 0.38 eV higher and +2 lies 0.45 eV higher. (+1/0) lies 2.44 eV above the valence-band top and 2.93 eV below the conduction-band bottom. (0/−2) lies 3.16 eV above the valence-band top and 2.21 eV below the conduction-band bottom. It takes more than one electron at once (negative U), and there the charge −1 lies 0.27 eV higher.", "Counting from the valence-band top, the study from r²SCAN's energies, in the same gap, has (+4/+1) at 2.30 eV; (+1/0) at 2.56 eV; (0/−2) at 3.15 eV. Not all of that study's levels are settled.", "At a charge of −2, it has 1 B at 1.56 Å and 3 Bi at 2.21 to 2.26 Å, where O had 1 B at 1.45 Å and 2 Bi at 2.29 to 2.44 Å. At a charge of 0, it has 1 O at 1.57 Å and 1 B at 1.61 Å, where O had 1 B at 1.45 Å, and lies 0.8 Å off the site. At a charge of +1, with one unpaired electron and 52% of the atoms' spin on one C, it has 1 O at 1.44 Å and 1 B at 1.64 Å, where O had 1 B at 1.45 Å, and lies 0.9 Å off the site. At a charge of +4, it has 2 O at 1.25 to 1.34 Å and 1 B at 1.57 Å, where O had 1 B at 1.45 Å, and lies 0.7 Å off the site, and one O atom has moved 1.8 Å towards the defect's site.", "At a charge of −2, HSE06 leaves a force of 0.9 eV/Å, net of any in the perfect cell, on an atom, so that state might gain up to some tenths of an eV by relaxing.", "No charge more positive than +4 was calculated, though it may reach one, so a level may be missing. Only the nearest neighbours are listed, so longer bonds may be left out.", "The remaining notes are on the crystal's structure and ground state.", "Without spin–orbit coupling, a wide gap in r²SCAN of an oxide of Bi is typically within about 10% of the measured edge of absorption."], "on_the_method": {"known_error": "Only two deep acceptors' levels were checked, which were 0.06 and 0.13 eV deeper than measured."}}, "run_times": {"this_property": ["Our DFT code, r²SCAN single point (40 atoms, 30 k-points): 19 s on 4 vCPUs (AMD EPYC).", "Our DFT code, HSE06 single point with band energies (40 atoms, 18 k-points, bands at 5 k-points): 3.0 min on 16 vCPUs (AMD EPYC).", "Our DFT code, r²SCAN single point with band energies (40 atoms, 50 k-points, bands at 4 k-points): 15 s on 16 vCPUs (AMD EPYC).", "Our DFT code, r²SCAN DFPT Γ-point phonons, permittivity and Born charges with their ground state (40 atoms, 30 k-points, further k-points of its own for the field's response): 2.3 min on 16 vCPUs (AMD EPYC).", "pydefect, finite-size charge corrections, 42 runs: 2 to 7 s each on 4 vCPUs (AMD EPYC), summing to 2.5 min.", "Its runs, timed or not, include those on the perfect crystal, and the semilocal search for the defect's structures."]}}